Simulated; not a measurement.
{"formula": "Li3SbO4", "space_group": "P2/c", "property": "point defect", "of": {"defect": "Ni on Li's site", "site": ["Li", "2e", 0, 0.6469, 0.25]}, "method": {"name": "r²SCAN supercell at one k-point, searched from several starting structures in PBEsol, corrected for its size, and set against HSE06's band edges", "program": "VASP 6.6.1, with our DFT code for the band edges and the permittivity, and pydefect 0.10.1 for the correction", "known_error": "Twenty-nine levels of Ti to Cu, nearly all in tetrahedral semiconductors, were 0.2 eV from measured ones on average, but both in gaps of over 3.5 eV were 0.8 too high; formation energies were 0.5 eV off for Schottky and Frenkel pairs, nearly all in halides, and a like calculation of neutral oxygen vacancies was 0.8 eV off."}, "notes": ["The remaining notes are on the crystal's structure and ground state.", "The gap in r²SCAN is typically 20 to 30% too narrow, by our tests."], "caution": "Some of these results are doubtful; see the notes after them.", "values": {"host_band_gap_eV": 5.15, "stable_charges": [3, 2, 1, 0], "further_charges_may_be_stable": true, "transition_levels": [{"charges": "+3/+2", "above_valence_band_eV": 0.4, "below_conduction_band_eV": 4.75}, {"charges": "+2/+1", "above_valence_band_eV": 1.32, "below_conduction_band_eV": 3.83}, {"charges": "+1/0", "above_valence_band_eV": 4.88, "below_conduction_band_eV": 0.26}], "formation_energy_with_fermi_level_at_valence_band_top_eV": {"+3": -4.39, "+2": -4.0, "+1": -2.68, "0": 2.21}, "formation_energy_with_fermi_level_in_mid_gap_eV": -0.11, "growth_for_these_energies": {"favours_the_defect": "most", "chemical_potentials_from_elements_at_0_K_eV": {"Ni": -0.26, "Li": -2.34}, "in_equilibrium_with": ["solid LiSbO₃ from the Materials Project", "solid NiSb from the Materials Project", "solid Li₃Ni₂SbO₆ from the Materials Project"]}, "unpaired_electrons": {"+3": 0, "+2": 1, "+1": 2, "0": 1}, "capture_of_a_carrier": {"charge_before": 2, "captures": "electron", "zero_phonon_line_eV": 3.83, "relaxation_energy_eV": 1.3, "mean_phonon_energy_meV": 69, "huang_rhys_factor": 18.8, "classical_barrier_to_nonradiative_capture_eV": 1.23, "emission_peak_if_radiative_eV": 2.53, "emission_width_at_300_K_eV": 0.76}}, "structure": {"cell": {"a": 5.113, "b": 6.079, "c": 5.113, "beta": 108.54}, "sites": [["Li", "2e", 0, 0.0709, 0.25], ["Li", "2e", 0, 0.6469, 0.25], ["Li", "2f", 0.5, 0.8891, 0.25], ["Sb", "2f", 0.5, 0.3555, 0.25], ["O", "4g", 0.255, 0.1386, 0.0227], ["O", "4g", 0.2762, 0.3977, 0.5061]], "relaxed_in": "r²SCAN", "starting_structure": "a measured one from the Crystallography Open Database"}, "ground_state": {"method": "r²SCAN", "program": "our DFT code", "energy_above_hull_meV_per_atom": 0, "magnetic_order": "none"}, "notes_on_the_results": {"notes": ["Charges from +3 to −1 were calculated, in a supercell of 96 atoms whose images lie 9.9 Å apart. There, at one mean-value k-point, away from Γ, VASP relaxed 28 defect structures with PBEsol, and then, with r²SCAN, the best at each charge that the defect held. A relaxation stops, often at its first step in the second functional, once it is predicted to gain under 4 meV more in the first or 8 meV in the second, and that gain is counted. One that runs out of steps may have up to 50 meV left. The size correction (after Kumagai and Oba) uses a static permittivity of 11.6 to 14.1 by axis. Of three sites it is on the one that is lowest at a charge of +1, by 0.14 and 0.26 eV in PBEsol. Its other charges were started only there, and on another site its levels may differ.", "Aligned by the mean electrostatic potential, HSE06's valence-band top lies 0.82 eV below r²SCAN's, and its conduction-band bottom 0.29 eV above r²SCAN's, whose gap is 4.03 eV with the supercell's settings. These values leave out spin–orbit coupling, which hardly changes the ground state's gap. Unless it is said below, a deep level stays put while those edges move, so its depth changes by that edge's shift.", "At a charge of 0 the electron has a wide orbital made of the band's own states, so that electron's energy is counted from the conduction-band bottom, and moves with it from r²SCAN to HSE06.", "At a charge of +1, with two unpaired electrons and 83% of the atoms' spin on one Ni, it has 6 O at 2.03 to 2.14 Å, where Li had 6 O at 2.05 to 2.20 Å. At a charge of 0, with one unpaired electron and 72% of the atoms' spin on one Ni, it has 6 O at 2.06 to 2.20 Å, where Li had 6 O at 2.05 to 2.20 Å. At a charge of +2, with one unpaired electron and 77% of the atoms' spin on one Ni, it has 6 O at 1.90 to 2.14 Å, where Li had 6 O at 2.05 to 2.20 Å. At a charge of +3, it has 6 O at 1.88 to 1.96 Å, where Li had 6 O at 2.05 to 2.20 Å.", "At a charge of +2 the defect can capture an electron from the conduction-band bottom, which frees 3.83 eV. The atoms then move, by 1.6 amu^½ Å in mass-weighted distance, and give 1.30 eV to phonons, so the emission peaks at 2.53 eV. Of that relaxation, 0.46 eV is the correction for the cell's size, mostly for the ions' polarisation beyond it. The motion and its forces are only those within the cell. By the forces that set off that motion, the phonons' mean energy is 69 meV, and so the Huang–Rhys factor is 19. That makes the band 0.71 eV wide at half its height in the cold, and 0.76 eV at 300 K. The two states' parabolas cross 1.2 eV up, which is the classical barrier to capture without light. Any error in HSE06's gap passes into these energies. Stiff modes rule the phonons' mean energy, so the Huang–Rhys factor is a lower bound. This isn't the light of a transition within Ni's own d or f shells, which wasn't calculated. The electron is taken from its band's edge, though by this method it first traps itself in this crystal, by 0.50 eV, which would lower the zero-phonon line by as much. In our tests in GaN, this method's emission peaks were 0.15 to 0.9 eV too low.", "Where Ni has a partly filled d or f shell, its levels are less sure, since r²SCAN misplaces such a shell. At a charge of −1 a state with two unpaired electrons lay lowest in PBEsol, but had some of its charge in a band. So the one that was kept, with four unpaired electrons, may be an excited state, and that charge more stable than it seems.", "With the Fermi level at the valence-band top, the formation energy is 7.45 eV at a charge of −1. By these runs that charge is never stable, and in a larger cell the defect may not keep it.", "O₂ is taken as no richer than at 1000 K and 1 bar, and all else is at 0 K. With the Fermi level less than 2.68 eV above the valence-band top its energy is below zero, so it would form until it had pushed the Fermi level back.", "The size correction reaches 1.7 eV, so the energy at a charge of +3 is less sure. The level (+3/+2) lies inside r²SCAN's own valence band, and would leave the gap if it moved with that edge to HSE06's. By this method, the last hole at a charge of +3 is bound hardly more deeply, if at all, than one that traps itself in the perfect crystal, which gains 0.93 eV with its self-interaction avoided. So it may belong or pass to the host, and that charge may not be stable. Only the nearest neighbours are listed, so longer bonds may be left out. HSE06 often makes so wide a gap too narrow, by a few tenths of an eV or, in the widest, by over 2 eV, so levels may lie further from one edge or both than is given, and one just inside the true gap may be missed. The edges' error also passes into the formation energies of charged states, and of those with a shallow or localised carrier."]}, "run_times": {"this_property": ["Our DFT code, r²SCAN single point (16 atoms, 60 k-points): 8 s on 4 vCPUs (Intel Xeon 6975P-C).", "Our DFT code, HSE06 single point with band energies (16 atoms, 45 k-points, bands at 2 k-points): 59 s on 16 vCPUs (Intel Xeon).", "Our DFT code, r²SCAN single point with band energies (16 atoms, 126 k-points, bands at 4 k-points): 13 s on 4 vCPUs (Intel Xeon 6975P-C).", "Our DFT code, r²SCAN DFPT Γ-point phonons, permittivity and Born charges with their ground state (16 atoms, 60 k-points, further k-points of its own for the field's response): 26 s on 16 vCPUs (AMD EPYC).", "pydefect, finite-size charge corrections, 33 runs: 1 to 4 s each on 4 vCPUs (AMD EPYC), summing to 75 s.", "Its runs, timed or not, include those on the perfect crystal, and any on an element, but not those behind its hull of competing phases."]}}